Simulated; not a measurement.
{"formula": "Bi6SiTe10", "space_group": "R-3m", "property": "electric field gradients and quadrupole couplings", "method": {"name": "r²SCAN+rVV10", "program": "dft", "known_error": "In our tests on 74 crystals, 83 quadrupole couplings of various elements lay typically 10% from the measured ones, and within 25% four times in five, though small ones can be far off."}, "notes": ["The gradients are for atoms at rest. Vzz is the tensor's principal value of largest size. A coupling is the size of eQVzz/h, for the isotope's tabulated quadrupole moment Q (Stone, IAEA, INDC(NDS)-0833, 2021, and for Bi arXiv:2503.19488). A site's number counts its element's sites in the structure's order. The gradients are calculated with harder PAW data than usual, which can change the gradients at elements other than Bi by about a tenth.", "Spin–orbit coupling is left out, which can move the gradients at and beside Bi and Te. In our tests it moved some heavy elements' by next to nothing, and Bi's in Bi₂Se₃ by over half.", "The remaining notes are on the crystal's structure and ground state.", "Without spin–orbit coupling, the gap in r²SCAN+rVV10 of a compound of Pb, Bi or Po can be far wider than the real one, as it is in PbTe and Bi₂Te₃.", "With spin–orbit coupling a gap in r²SCAN+rVV10 is usually too narrow, so it needn't be nearer the real one than the gap without."], "values": {"sites": {"Bi1": {"Vzz_1e21_V_per_m2": 4.11, "asymmetry": 0.0, "Vzz_axis": "along c", "isotope": "209Bi", "quadrupole_coupling_size_MHz": 42.0, "highest_NQR_line_MHz": 7.0}, "Bi2": {"Vzz_1e21_V_per_m2": 1.5, "asymmetry": 0.0, "Vzz_axis": "along c", "isotope": "209Bi", "quadrupole_coupling_size_MHz": 15.3, "highest_NQR_line_MHz": 2.55}, "Bi3": {"Vzz_1e21_V_per_m2": 4.02, "asymmetry": 0.0, "Vzz_axis": "along c", "isotope": "209Bi", "quadrupole_coupling_size_MHz": 41.0, "highest_NQR_line_MHz": 6.84}, "Si": {"Vzz_1e21_V_per_m2": 0.122, "asymmetry": 0.0}, "Te1": {"Vzz_1e21_V_per_m2": -2.39, "asymmetry": 0.0}, "Te2": {"Vzz_1e21_V_per_m2": 12.1, "asymmetry": 0.0}, "Te3": {"Vzz_1e21_V_per_m2": -2.75, "asymmetry": 0.0}, "Te4": {"Vzz_1e21_V_per_m2": 0.58, "asymmetry": 0.0}, "Te5": {"Vzz_1e21_V_per_m2": -2.48, "asymmetry": 0.0}}}, "structure": {"cell": {"a": 4.353, "c": 104.715}, "sites": [["Bi", "6c", 0, 0, 0.2368], ["Bi", "6c", 0, 0, 0.2984], ["Bi", "6c", 0, 0, 0.4692], ["Si", "3a", 0, 0, 0], ["Te", "6c", 0, 0, 0.0515], ["Te", "6c", 0, 0, 0.1162], ["Te", "6c", 0, 0, 0.181], ["Te", "6c", 0, 0, 0.3482], ["Te", "6c", 0, 0, 0.4133]], "relaxed_in": "r²SCAN+rVV10", "starting_structure": "a guess, made by putting other elements into another crystal's structure, and relaxing or resizing it with learned potentials"}, "ground_state": {"method": "r²SCAN+rVV10", "program": "dft", "energy_above_hull_meV_per_atom": 53, "magnetic_order": "none"}, "notes_on_the_results": {"notes": ["By Löwdin's projections, Bi1's p orbital along the axis of Vzz holds 0.86 electrons, and the two across it 0.88 each on average; Bi2's p orbital along the axis of Vzz holds 0.87 electrons, and the two across it 0.89 each on average; Bi3's p orbital along the axis of Vzz holds 0.86 electrons, and the two across it 0.88 each on average. These counts move charge from anions to cations, so they compare only between sites with like neighbours, and to about 0.03 electron. In our tests an imbalance of under 0.2 electron followed the gradient poorly."]}, "run_times": {"this_property": ["r²SCAN+rVV10 single point with electric field gradients (17 atoms, 100 k-points, 800 eV cutoff): 40 s on 16 vCPUs (AMD EPYC).", "r²SCAN+rVV10 single point (17 atoms, 100 k-points): 20 s on 16 vCPUs (AMD EPYC).", "Together these used 16 vCPU-minutes."]}}